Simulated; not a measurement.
{"material": "amorphous TiZnO₃ on 4H-SiC", "family": "amorphous insulators on GaN and silicon carbide", "design": {"channel": "4H-SiC", "host": "Ti", "guest": "Zn", "share": 0.5, "nitrogen": 0}, "what": "one periodic stack of amorphous TiZnO₃ and 4H-SiC(0001), with two interfaces", "formula": "Ti22Zn22C120H24O78Si120", "method": "Quenched from the melt with the learned potential PET-MAD, and partly relaxed in r²SCAN with the channel's inner planes held. The barriers use this stack's line-up, HSE06 edges for the channel, and dielectric-dependent PBE0 edges for the vibrating glass. The channel is two mirrored halves, whose backs are capped with hydrogen and face each other across a gap.", "check_against_measurements": {"summary": "Barriers for holes were compared with 18 photoemission values from three groups, mostly of simple oxides on GaN. A change of insulator within one group's values was 0.63 eV off, against 1.03 eV for predicting no change, but among the metal oxides alone it was hardly better than predicting no change. Barriers for electrons failed the same check (1.6 eV off, no better than no change), and oxynitrides, the interface's own dipole and the other properties are unchecked.", "properties": {"barrier for holes": {"bar": "missed, with an error in a change of 0.63 eV, where 0.5 was allowed and predicting no change gives 1.03", "least_change_taken_as_resolved": "0.65 eV"}}, "failed": {"barrier for electrons": "an error in a change of 1.63 eV, against a bar of 0.50 and 1.60 for predicting no change"}}, "known_limit": "Against 12 measured cases on GaN and SiC, ten of this method's conduction edges were within about 0.8 eV, as often high as low. MgO's was about 3 eV too low, and that of an oxide of Al and Ti 1.5 eV too high. So a change in the barrier for electrons between insulators was no better than predicting none.", "caveats": ["By our own rule, a cell is partly crystallised if its cations' strongest Bragg peak is over half a perfect crystal's. Glassy ones have 0.15 to 0.4 of it, and some lie between.", "The hybrid's gaps of these glasses can miss those of real films by about 2 eV either way. Silica's is 9.9 eV against a measured 8.9 (Afanas'ev and Stesmans, 2000), and MgO's barriers on GaN are 2.3 eV for holes and 0.1 for electrons, against a measured 1.2 and 2.8 (Supardan and colleagues, 2019)."], "quench_ps": 15.0, "partly_crystallised": false, "strongest_bragg_peak_of_the_cations": 0.493, "barriers_ev": {"electrons": 0.064, "holes": 1.679}, "r2scan_gap_at_one_k_point_ev": 1.515, "largest_force_left_ev_angstrom": 0.097, "structure_from_learned_potential": {"lattice_angstrom": [[9.228, 5.328, 0.0], [-9.228, 5.328, 0.0], [0.0, 0.0, 45.294]], "sites_fractional": [["Si", 0.0041, 0.5029, 0.6048], ["Si", 0.1661, 0.8344, 0.604], ["Si", 0.0027, 0.0003, 0.6053], ["Si", 0.1685, 0.3372, 0.6043], ["Si", 0.3339, 0.6705, 0.6046], ["Si", 0.3397, 0.172, 0.6064], ["Si", 0.5054, 0.5085, 0.6044], ["Si", 0.6705, 0.8381, 0.6055], ["Si", 0.5035, 0.0031, 0.6058], ["Si", 0.6709, 0.3373, 0.6056], ["Si", 0.8359, 0.6713, 0.6053], ["Si", 0.8406, 0.173, 0.604], ["C", 0.1678, 0.6696, 0.5905], ["C", 0.3357, 0.0028, 0.5921], ["C", 0.1705, 0.1691, 0.5923], ["C", 0.3358, 0.5039, 0.5913], ["C", 0.503, 0.8367, 0.5917], ["C", 0.5039, 0.3382, 0.5918], ["C", 0.6713, 0.6729, 0.5908], ["C", 0.8372, 0.0038, 0.5914], ["C", 0.6698, 0.1696, 0.5916], ["C", 0.8364, 0.5039, 0.5918], ["C", 0.0016, 0.8353, 0.5906], ["C", 0.0034, 0.3378, 0.59], ["Si", 0.1666, 0.667, 0.5491], ["Si", 0.3338, 0.0006, 0.5498], ["Si", 0.1674, 0.1669, 0.55], ["Si", 0.3336, 0.5007, 0.5495], ["Si", 0.5006, 0.834, 0.5497], ["Si", 0.5005, 0.334, 0.5498], ["Si", 0.6676, 0.6679, 0.5494], ["Si", 0.8339, 0.0004, 0.5496], ["Si", 0.667, 0.167, 0.5497], ["Si", 0.8337, 0.5006, 0.5498], ["Si", 1.0, 0.8334, 0.5492], ["Si", 0.0004, 0.3341, 0.549], ["C", 0.1667, 0.5, 0.5357], ["C", 0.3333, 0.8333, 0.5357], ["C", 0.1667, 1.0, 0.5357], ["C", 0.3333, 0.3333, 0.5357], ["C", 0.5, 0.6667, 0.5357], ["C", 0.5, 0.1667, 0.5357], ["C", 0.6667, 0.5, 0.5357], ["C", 0.8333, 0.8333, 0.5357], ["C", 0.6667, 1.0, 0.5357], ["C", 0.8333, 0.3333, 0.5357], ["C", 0.0, 0.6667, 0.5357], ["C", 0.0, 0.1667, 0.5357], ["Si", 0.1667, 0.5, 0.4939], ["Si", 0.3333, 0.8333, 0.4939], ["Si", 0.1667, 1.0, 0.4939], ["Si", 0.3333, 0.3333, 0.4939], ["Si", 0.5, 0.6667, 0.4939], ["Si", 0.5, 0.1667, 0.4939], ["Si", 0.6667, 0.5, 0.4939], ["Si", 0.8333, 0.8333, 0.4939], ["Si", 0.6667, 1.0, 0.4939], ["Si", 0.8333, 0.3333, 0.4939], ["Si", 0.0, 0.6667, 0.4939], ["Si", 0.0, 0.1667, 0.4939], ["C", 0.1667, 0.6667, 0.4799], ["C", 0.3333, 0.0, 0.4799], ["C", 0.1667, 0.1667, 0.4799], ["C", 0.3333, 0.5, 0.4799], ["C", 0.5, 0.8333, 0.4799], ["C", 0.5, 0.3333, 0.4799], ["C", 0.6667, 0.6667, 0.4799], ["C", 0.8333, 0.0, 0.4799], ["C", 0.6667, 0.1667, 0.4799], ["C", 0.8333, 0.5, 0.4799], ["C", 0.0, 0.8333, 0.4799], ["C", 0.0, 0.3333, 0.4799], ["Si", 0.1667, 0.6667, 0.4383], ["Si", 0.3333, 0.0, 0.4383], ["Si", 0.1667, 0.1667, 0.4383], ["Si", 0.3333, 0.5, 0.4383], ["Si", 0.5, 0.8333, 0.4383], ["Si", 0.5, 0.3333, 0.4383], ["Si", 0.6667, 0.6667, 0.4383], ["Si", 0.8333, 0.0, 0.4383], ["Si", 0.6667, 0.1667, 0.4383], ["Si", 0.8333, 0.5, 0.4383], ["Si", 0.0, 0.8333, 0.4383], ["Si", 0.0, 0.3333, 0.4383], ["C", 1.0, 0.5, 0.4245], ["C", 0.1667, 0.8333, 0.4245], ["C", 0.0, 0.0, 0.4245], ["C", 0.1667, 0.3333, 0.4245], ["C", 0.3333, 0.6667, 0.4245], ["C", 0.3333, 0.1667, 0.4245], ["C", 0.5, 0.5, 0.4245], ["C", 0.6667, 0.8333, 0.4245], ["C", 0.5, 1.0, 0.4245], ["C", 0.6667, 0.3333, 0.4245], ["C", 0.8333, 0.6667, 0.4245], ["C", 0.8333, 0.1667, 0.4245], ["Si", 1.0, 0.5, 0.3827], ["Si", 0.1667, 0.8333, 0.3827], ["Si", 0.0, 0.0, 0.3827], ["Si", 0.1667, 0.3333, 0.3827], ["Si", 0.3333, 0.6667, 0.3827], ["Si", 0.3333, 0.1667, 0.3827], ["Si", 0.5, 0.5, 0.3827], ["Si", 0.6667, 0.8333, 0.3827], ["Si", 0.5, 1.0, 0.3827], ["Si", 0.6667, 0.3333, 0.3827], ["Si", 0.8333, 0.6667, 0.3827], ["Si", 0.8333, 0.1667, 0.3827], ["C", 0.1667, 0.6667, 0.3688], ["C", 0.3333, 0.0, 0.3688], ["C", 0.1667, 0.1667, 0.3688], ["C", 0.3333, 0.5, 0.3688], ["C", 0.5, 0.8333, 0.3688], ["C", 0.5, 0.3333, 0.3688], ["C", 0.6667, 0.6667, 0.3688], ["C", 0.8333, 0.0, 0.3688], ["C", 0.6667, 0.1667, 0.3688], ["C", 0.8333, 0.5, 0.3688], ["C", 0.0, 0.8333, 0.3688], ["C", 0.0, 0.3333, 0.3688], ["H", 0.1667, 0.6667, 0.3451], ["H", 0.3333, 0.0, 0.3451], ["H", 0.1667, 0.1667, 0.3451], ["H", 0.3333, 0.5, 0.3451], ["H", 0.5, 0.8333, 0.3451], ["H", 0.5, 0.3333, 0.3451], ["H", 0.6667, 0.6667, 0.3451], ["H", 0.8333, 0.0, 0.3451], ["H", 0.6667, 0.1667, 0.3451], ["H", 0.8333, 0.5, 0.3451], ["H", 0.0, 0.8333, 0.3451], ["H", 0.0, 0.3333, 0.3451], ["Si", 0.0001, 0.5009, 0.0004], ["Si", 0.1653, 0.8338, 0.9989], ["Si", 0.9981, 0.0011, 0.9999], ["Si", 0.1637, 0.3328, 0.0003], ["Si", 0.33, 0.6656, 0.0003], ["Si", 0.3325, 0.1696, 0.9983], ["Si", 0.4992, 0.5014, 0.9999], ["Si", 0.6618, 0.8332, 0.9994], ["Si", 0.4961, 0.0013, 0.9998], ["Si", 0.6651, 0.3379, 0.9986], ["Si", 0.8303, 0.6666, 0.0], ["Si", 0.8331, 0.1663, 0.9992], ["C", 0.1657, 0.6679, 0.0141], ["C", 0.3305, 0.0008, 0.0133], ["C", 0.165, 0.1673, 0.0136], ["C", 0.3313, 0.4993, 0.0136], ["C", 0.4965, 0.8337, 0.0137], ["C", 0.4993, 0.3354, 0.0138], ["C", 0.665, 0.6687, 0.0138], ["C", 0.8299, 0.9987, 0.0135], ["C", 0.6661, 0.1689, 0.0123], ["C", 0.833, 0.5008, 0.0136], ["C", 0.9987, 0.8341, 0.0129], ["C", 0.9976, 0.3329, 0.0139], ["Si", 0.1667, 0.6672, 0.0556], ["Si", 0.3327, 0.0001, 0.0551], ["Si", 0.1667, 0.1669, 0.0553], ["Si", 0.333, 0.4996, 0.0555], ["Si", 0.4993, 0.8335, 0.0554], ["Si", 0.4999, 0.3336, 0.0552], ["Si", 0.6665, 0.6671, 0.0555], ["Si", 0.8325, 0.9996, 0.0553], ["Si", 0.6667, 0.1673, 0.0549], ["Si", 0.8331, 0.4999, 0.0553], ["Si", 1.0, 0.8336, 0.0551], ["Si", 0.9994, 0.333, 0.0556], ["C", 0.1667, 0.5, 0.0694], ["C", 0.3333, 0.8333, 0.0694], ["C", 0.1667, 1.0, 0.0694], ["C", 0.3333, 0.3333, 0.0694], ["C", 0.5, 0.6667, 0.0694], ["C", 0.5, 0.1667, 0.0694], ["C", 0.6667, 0.5, 0.0694], ["C", 0.8333, 0.8333, 0.0694], ["C", 0.6667, 1.0, 0.0694], ["C", 0.8333, 0.3333, 0.0694], ["C", 0.0, 0.6667, 0.0694], ["C", 0.0, 0.1667, 0.0694], ["Si", 0.1667, 0.5, 0.1112], ["Si", 0.3333, 0.8333, 0.1112], ["Si", 0.1667, 1.0, 0.1112], ["Si", 0.3333, 0.3333, 0.1112], ["Si", 0.5, 0.6667, 0.1112], ["Si", 0.5, 0.1667, 0.1112], ["Si", 0.6667, 0.5, 0.1112], ["Si", 0.8333, 0.8333, 0.1112], ["Si", 0.6667, 1.0, 0.1112], ["Si", 0.8333, 0.3333, 0.1112], ["Si", 0.0, 0.6667, 0.1112], ["Si", 0.0, 0.1667, 0.1112], ["C", 0.1667, 0.6667, 0.1251], ["C", 0.3333, 0.0, 0.1251], ["C", 0.1667, 0.1667, 0.1251], ["C", 0.3333, 0.5, 0.1251], ["C", 0.5, 0.8333, 0.1251], ["C", 0.5, 0.3333, 0.1251], ["C", 0.6667, 0.6667, 0.1251], ["C", 0.8333, 0.0, 0.1251], ["C", 0.6667, 0.1667, 0.1251], ["C", 0.8333, 0.5, 0.1251], ["C", 0.0, 0.8333, 0.1251], ["C", 0.0, 0.3333, 0.1251], ["Si", 0.1667, 0.6667, 0.1668], ["Si", 0.3333, 0.0, 0.1668], ["Si", 0.1667, 0.1667, 0.1668], ["Si", 0.3333, 0.5, 0.1668], ["Si", 0.5, 0.8333, 0.1668], ["Si", 0.5, 0.3333, 0.1668], ["Si", 0.6667, 0.6667, 0.1668], ["Si", 0.8333, 0.0, 0.1668], ["Si", 0.6667, 0.1667, 0.1668], ["Si", 0.8333, 0.5, 0.1668], ["Si", 0.0, 0.8333, 0.1668], ["Si", 0.0, 0.3333, 0.1668], ["C", 1.0, 0.5, 0.1805], ["C", 0.1667, 0.8333, 0.1805], ["C", 0.0, 0.0, 0.1805], ["C", 0.1667, 0.3333, 0.1805], ["C", 0.3333, 0.6667, 0.1805], ["C", 0.3333, 0.1667, 0.1805], ["C", 0.5, 0.5, 0.1805], ["C", 0.6667, 0.8333, 0.1805], ["C", 0.5, 1.0, 0.1805], ["C", 0.6667, 0.3333, 0.1805], ["C", 0.8333, 0.6667, 0.1805], ["C", 0.8333, 0.1667, 0.1805], ["Si", 1.0, 0.5, 0.2224], ["Si", 0.1667, 0.8333, 0.2224], ["Si", 0.0, 0.0, 0.2224], ["Si", 0.1667, 0.3333, 0.2224], ["Si", 0.3333, 0.6667, 0.2224], ["Si", 0.3333, 0.1667, 0.2224], ["Si", 0.5, 0.5, 0.2224], ["Si", 0.6667, 0.8333, 0.2224], ["Si", 0.5, 1.0, 0.2224], ["Si", 0.6667, 0.3333, 0.2224], ["Si", 0.8333, 0.6667, 0.2224], ["Si", 0.8333, 0.1667, 0.2224], ["C", 0.1667, 0.6667, 0.2363], ["C", 0.3333, 0.0, 0.2363], ["C", 0.1667, 0.1667, 0.2363], ["C", 0.3333, 0.5, 0.2363], ["C", 0.5, 0.8333, 0.2363], ["C", 0.5, 0.3333, 0.2363], ["C", 0.6667, 0.6667, 0.2363], ["C", 0.8333, 0.0, 0.2363], ["C", 0.6667, 0.1667, 0.2363], ["C", 0.8333, 0.5, 0.2363], ["C", 0.0, 0.8333, 0.2363], ["C", 0.0, 0.3333, 0.2363], ["H", 0.1667, 0.6667, 0.2599], ["H", 0.3333, 0.0, 0.2599], ["H", 0.1667, 0.1667, 0.2599], ["H", 0.3333, 0.5, 0.2599], ["H", 0.5, 0.8333, 0.2599], ["H", 0.5, 0.3333, 0.2599], ["H", 0.6667, 0.6667, 0.2599], ["H", 0.8333, 0.0, 0.2599], ["H", 0.6667, 0.1667, 0.2599], ["H", 0.8333, 0.5, 0.2599], ["H", 0.0, 0.8333, 0.2599], ["H", 0.0, 0.3333, 0.2599], ["O", 0.1547, 0.8287, 0.6409], ["Zn", 0.8216, 0.5, 0.6687], ["O", 0.3221, 0.5149, 0.9166], ["O", 0.1747, 0.5641, 0.8526], ["O", 0.8604, 0.2084, 0.797], ["O", 0.0229, 0.9623, 0.8602], ["O", 0.363, 0.0383, 0.7828], ["O", 0.0138, 0.5034, 0.6411], ["O", 0.9672, 0.2092, 0.8554], ["O", 0.6583, 0.1343, 0.9103], ["O", 0.8408, 0.8346, 0.6885], ["O", 0.1733, 0.3858, 0.7941], ["O", 0.7164, 0.6908, 0.7462], ["Ti", 0.1556, 0.4935, 0.9375], ["Zn", 0.8477, 0.0138, 0.6658], ["Zn", 0.5343, 0.2124, 0.7677], ["O", 0.3123, 0.3521, 0.6942], ["O", 0.5082, 0.0106, 0.6423], ["Ti", 0.8618, 0.6848, 0.7614], ["O", 0.9855, 0.3585, 0.7432], ["O", 0.148, 0.3327, 0.9635], ["Zn", 0.6588, 0.0077, 0.942], ["O", 0.6236, 0.646, 0.9159], ["O", 0.678, 0.3366, 0.6419], ["Ti", 0.819, 0.1776, 0.722], ["Zn", 0.3235, 0.7104, 0.882], ["Ti", 0.0365, 0.3464, 0.6685], ["Zn", 0.346, 0.3455, 0.9113], ["O", 0.8372, 0.6784, 0.6417], ["O", 0.9473, 0.6307, 0.8529], ["O", 0.8391, 0.6964, 0.8024], ["Ti", 0.9489, 0.8866, 0.8231], ["Ti", 0.8179, 0.1889, 0.8877], ["O", 0.1565, 0.1776, 0.9142], ["Ti", 0.0675, 0.1328, 0.876], ["O", 0.0138, 0.6712, 0.6875], ["O", 0.4591, 0.1486, 0.8498], ["Zn", 0.1756, 0.0093, 0.7702], ["O", 0.8644, 0.0629, 0.7435], ["Ti", 0.0076, 0.8465, 0.6713], ["O", 0.3353, 0.1764, 0.9632], ["Zn", 0.8403, 0.8842, 0.7319], ["O", 0.8418, 0.1565, 0.9628], ["Ti", 0.0908, 0.6544, 0.8263], ["O", 0.9971, 0.0155, 0.9637], ["O", 0.3719, 0.0193, 0.9081], ["Zn", 0.3251, 0.0079, 0.6652], ["Ti", 0.0082, 0.5206, 0.722], ["O", 0.9955, 0.9819, 0.6413], ["Zn", 0.0191, 0.1823, 0.7764], ["O", 0.1871, 0.1934, 0.7531], ["Ti", 0.7421, 0.0526, 0.822], ["Zn", 0.5197, 0.864, 0.6743], ["O", 0.0155, 0.5074, 0.9642], ["Zn", 0.6869, 0.1813, 0.6623], ["O", 0.8672, 0.5207, 0.7455], ["O", 0.3289, 0.8448, 0.6859], ["O", 0.7894, 0.9134, 0.8235], ["O", 0.1662, 0.6411, 0.7428], ["Ti", 0.7834, 0.5085, 0.8736], ["O", 0.889, 0.0711, 0.9058], ["O", 0.8299, 0.364, 0.8737], ["O", 0.3483, 0.5346, 0.7527], ["Zn", 0.1666, 0.1744, 0.7098], ["Ti", 0.8425, 0.3559, 0.7768], ["O", 0.01, 0.8564, 0.749], ["Ti", 0.6561, 0.6654, 0.6707], ["O", 0.8226, 0.6558, 0.9641], ["O", 0.5103, 0.5196, 0.9637], ["O", 0.1564, 0.3408, 0.6401], ["O", 0.8559, 0.1843, 0.6405], ["O", 0.1607, 0.5216, 0.6903], ["Ti", 0.2118, 0.5624, 0.7749], ["O", 0.0145, 0.5235, 0.7957], ["O", 0.3218, 0.6816, 0.6403], ["Zn", 0.0324, 0.4976, 0.8845], ["O", 0.7039, 0.2112, 0.747], ["Ti", 0.4862, 0.045, 0.8765], ["O", 0.6533, 0.511, 0.6857], ["O", 0.699, 0.3647, 0.7941], ["O", 0.5172, 0.5269, 0.6401], ["O", 0.4935, 0.003, 0.9634], ["Zn", 0.9912, 0.6635, 0.9422], ["Ti", 0.0084, 0.1557, 0.9395], ["Zn", 0.4492, 0.3575, 0.6679], ["O", 0.1467, 0.8389, 0.8171], ["O", 0.3779, 0.872, 0.8545], ["O", 0.5641, 0.9809, 0.8051], ["O", 0.6589, 0.3516, 0.9626], ["Ti", 0.3723, 0.9183, 0.8121], ["O", 0.1512, 0.9953, 0.6898], ["Ti", 0.1916, 0.6867, 0.6678], ["O", 0.6283, 0.478, 0.8529], ["Zn", 0.4831, 0.1788, 0.9384], ["O", 0.2477, 0.2876, 0.8609], ["O", 0.477, 0.3365, 0.7489], ["Zn", 0.3644, 0.5351, 0.7101], ["Zn", 0.6554, 0.5143, 0.8103], ["O", 0.2926, 0.7183, 0.8005], ["O", 0.4437, 0.4007, 0.8053], ["O", 0.8736, 0.356, 0.6909], ["Zn", 0.425, 0.3067, 0.8442], ["O", 0.1553, 0.6477, 0.914], ["O", 0.3246, 0.6534, 0.9638], ["Zn", 0.1559, 0.3764, 0.8365], ["O", 0.6926, 0.0485, 0.6917], ["O", 0.8298, 0.5704, 0.9122], ["Ti", 0.6584, 0.5124, 0.9366], ["O", 0.0158, 0.3455, 0.9144], ["Zn", 0.3229, 0.8617, 0.9365], ["Ti", 0.3573, 0.3699, 0.7685], ["O", 0.9924, 0.1882, 0.6915], ["O", 0.6802, 0.0715, 0.8592], ["O", 0.4705, 0.8099, 0.9134], ["O", 0.6749, 0.8421, 0.642], ["O", 0.3564, 0.1773, 0.6427], ["O", 0.049, 0.0345, 0.7997], ["O", 0.5308, 0.3589, 0.9129], ["Ti", 0.4983, 0.678, 0.9352], ["O", 0.16, 0.8231, 0.9627], ["O", 0.5261, 0.6963, 0.6907], ["O", 0.6424, 0.8313, 0.9629]]}, "structure_after_r2scan": {"lattice_angstrom": [[9.228, 5.328, 0.0], [-9.228, 5.328, 0.0], [0.0, 0.0, 45.294]], "sites_fractional": [["Si", 0.0031, 0.5003, 0.6048], ["Si", 0.1649, 0.8314, 0.604], ["Si", 0.0019, 0.9976, 0.6054], ["Si", 0.1677, 0.3347, 0.6044], ["Si", 0.3331, 0.6681, 0.6047], ["Si", 0.3383, 0.1689, 0.6063], ["Si", 0.5041, 0.5055, 0.6045], ["Si", 0.6691, 0.8352, 0.6055], ["Si", 0.5024, 0.0004, 0.6057], ["Si", 0.6694, 0.3344, 0.6057], ["Si", 0.8348, 0.6686, 0.6052], ["Si", 0.8398, 0.1704, 0.6041], ["C", 0.1671, 0.6671, 0.5906], ["C", 0.3346, 0.0, 0.5921], ["C", 0.1695, 0.1668, 0.5924], ["C", 0.3351, 0.5017, 0.5914], ["C", 0.502, 0.8343, 0.5917], ["C", 0.5028, 0.3357, 0.5919], ["C", 0.6701, 0.6702, 0.5909], ["C", 0.8364, 0.0014, 0.5916], ["C", 0.669, 0.1673, 0.5917], ["C", 0.8353, 0.5012, 0.5919], ["C", 0.0008, 0.833, 0.5907], ["C", 0.0027, 0.3355, 0.5901], ["Si", 0.1664, 0.6665, 0.5492], ["Si", 0.3335, 1.0, 0.5498], ["Si", 0.1672, 0.1664, 0.55], ["Si", 0.3335, 0.5003, 0.5496], ["Si", 0.5004, 0.8335, 0.5497], ["Si", 0.5004, 0.3336, 0.5499], ["Si", 0.6674, 0.6675, 0.5494], ["Si", 0.8338, 1.0, 0.5497], ["Si", 0.6669, 0.1666, 0.5497], ["Si", 0.8335, 0.5002, 0.5498], ["Si", 0.9998, 0.8331, 0.5493], ["Si", 0.0003, 0.3338, 0.549], ["C", 0.1667, 0.5, 0.5357], ["C", 0.3333, 0.8333, 0.5357], ["C", 0.1667, 1.0, 0.5357], ["C", 0.3333, 0.3333, 0.5357], ["C", 0.5, 0.6667, 0.5357], ["C", 0.5, 0.1667, 0.5357], ["C", 0.6667, 0.5, 0.5357], ["C", 0.8333, 0.8333, 0.5357], ["C", 0.6667, 1.0, 0.5357], ["C", 0.8333, 0.3333, 0.5357], ["C", 0.0, 0.6667, 0.5357], ["C", 0.0, 0.1667, 0.5357], ["Si", 0.1667, 0.5, 0.4939], ["Si", 0.3333, 0.8333, 0.4939], ["Si", 0.1667, 1.0, 0.4939], ["Si", 0.3333, 0.3333, 0.4939], ["Si", 0.5, 0.6667, 0.4939], ["Si", 0.5, 0.1667, 0.4939], ["Si", 0.6667, 0.5, 0.4939], ["Si", 0.8333, 0.8333, 0.4939], ["Si", 0.6667, 1.0, 0.4939], ["Si", 0.8333, 0.3333, 0.4939], ["Si", 0.0, 0.6667, 0.4939], ["Si", 0.0, 0.1667, 0.4939], ["C", 0.1667, 0.6667, 0.4799], ["C", 0.3333, 0.0, 0.4799], ["C", 0.1667, 0.1667, 0.4799], ["C", 0.3333, 0.5, 0.4799], ["C", 0.5, 0.8333, 0.4799], ["C", 0.5, 0.3333, 0.4799], ["C", 0.6667, 0.6667, 0.4799], ["C", 0.8333, 0.0, 0.4799], ["C", 0.6667, 0.1667, 0.4799], ["C", 0.8333, 0.5, 0.4799], ["C", 0.0, 0.8333, 0.4799], ["C", 0.0, 0.3333, 0.4799], ["Si", 0.1667, 0.6667, 0.4383], ["Si", 0.3333, 0.0, 0.4383], ["Si", 0.1667, 0.1667, 0.4383], ["Si", 0.3333, 0.5, 0.4383], ["Si", 0.5, 0.8333, 0.4383], ["Si", 0.5, 0.3333, 0.4383], ["Si", 0.6667, 0.6667, 0.4383], ["Si", 0.8333, 0.0, 0.4383], ["Si", 0.6667, 0.1667, 0.4383], ["Si", 0.8333, 0.5, 0.4383], ["Si", 0.0, 0.8333, 0.4383], ["Si", 0.0, 0.3333, 0.4383], ["C", 1.0, 0.5, 0.4245], ["C", 0.1667, 0.8333, 0.4245], ["C", 0.0, 0.0, 0.4245], ["C", 0.1667, 0.3333, 0.4245], ["C", 0.3333, 0.6667, 0.4245], ["C", 0.3333, 0.1667, 0.4245], ["C", 0.5, 0.5, 0.4245], ["C", 0.6667, 0.8333, 0.4245], ["C", 0.5, 1.0, 0.4245], ["C", 0.6667, 0.3333, 0.4245], ["C", 0.8333, 0.6667, 0.4245], ["C", 0.8333, 0.1667, 0.4245], ["Si", 1.0, 0.5, 0.3827], ["Si", 0.1667, 0.8333, 0.3827], ["Si", 0.0, 0.0, 0.3827], ["Si", 0.1667, 0.3333, 0.3827], ["Si", 0.3333, 0.6667, 0.3827], ["Si", 0.3333, 0.1667, 0.3827], ["Si", 0.5, 0.5, 0.3827], ["Si", 0.6667, 0.8333, 0.3827], ["Si", 0.5, 1.0, 0.3827], ["Si", 0.6667, 0.3333, 0.3827], ["Si", 0.8333, 0.6667, 0.3827], ["Si", 0.8333, 0.1667, 0.3827], ["C", 0.1667, 0.6667, 0.3688], ["C", 0.3333, 0.0, 0.3688], ["C", 0.1667, 0.1667, 0.3688], ["C", 0.3333, 0.5, 0.3688], ["C", 0.5, 0.8333, 0.3688], ["C", 0.5, 0.3333, 0.3688], ["C", 0.6667, 0.6667, 0.3688], ["C", 0.8333, 0.0, 0.3688], ["C", 0.6667, 0.1667, 0.3688], ["C", 0.8333, 0.5, 0.3688], ["C", 0.0, 0.8333, 0.3688], ["C", 0.0, 0.3333, 0.3688], ["H", 0.1667, 0.6667, 0.3451], ["H", 0.3333, 0.0, 0.3451], ["H", 0.1667, 0.1667, 0.3451], ["H", 0.3333, 0.5, 0.3451], ["H", 0.5, 0.8333, 0.3451], ["H", 0.5, 0.3333, 0.3451], ["H", 0.6667, 0.6667, 0.3451], ["H", 0.8333, 0.0, 0.3451], ["H", 0.6667, 0.1667, 0.3451], ["H", 0.8333, 0.5, 0.3451], ["H", 0.0, 0.8333, 0.3451], ["H", 0.0, 0.3333, 0.3451], ["Si", 0.9994, 0.498, 0.0007], ["Si", 0.1644, 0.831, 0.999], ["Si", 0.9976, 0.9988, 0.0004], ["Si", 0.1634, 0.33, 0.001], ["Si", 0.3291, 0.6625, 0.0006], ["Si", 0.3305, 0.1662, 0.9992], ["Si", 0.4988, 0.499, 0.0004], ["Si", 0.6614, 0.8304, 1.0], ["Si", 0.4951, 0.999, 0.0], ["Si", 0.6637, 0.3346, 0.9989], ["Si", 0.8294, 0.6636, 0.9998], ["Si", 0.8327, 0.1636, 0.9994], ["C", 0.165, 0.6655, 0.0141], ["C", 0.3296, 0.9981, 0.0135], ["C", 0.164, 0.165, 0.0141], ["C", 0.3311, 0.497, 0.0138], ["C", 0.4959, 0.8316, 0.0136], ["C", 0.4982, 0.3329, 0.0139], ["C", 0.6648, 0.6662, 0.0139], ["C", 0.8293, 0.9964, 0.0137], ["C", 0.6656, 0.1665, 0.0123], ["C", 0.8322, 0.4983, 0.0135], ["C", 0.9977, 0.8314, 0.0128], ["C", 0.9971, 0.3306, 0.014], ["Si", 0.1666, 0.6669, 0.0556], ["Si", 0.3324, 0.9994, 0.0552], ["Si", 0.1664, 0.1665, 0.0556], ["Si", 0.3329, 0.4991, 0.0556], ["Si", 0.499, 0.833, 0.0554], ["Si", 0.4998, 0.3333, 0.0553], ["Si", 0.6666, 0.6667, 0.0555], ["Si", 0.8324, 0.9991, 0.0554], ["Si", 0.6667, 0.167, 0.0549], ["Si", 0.8329, 0.4994, 0.0553], ["Si", 0.9997, 0.8329, 0.0551], ["Si", 0.9991, 0.3325, 0.0556], ["C", 0.1667, 0.5, 0.0694], ["C", 0.3333, 0.8333, 0.0694], ["C", 0.1667, 1.0, 0.0694], ["C", 0.3333, 0.3333, 0.0694], ["C", 0.5, 0.6667, 0.0694], ["C", 0.5, 0.1667, 0.0694], ["C", 0.6667, 0.5, 0.0694], ["C", 0.8333, 0.8333, 0.0694], ["C", 0.6667, 1.0, 0.0694], ["C", 0.8333, 0.3333, 0.0694], ["C", 0.0, 0.6667, 0.0694], ["C", 0.0, 0.1667, 0.0694], ["Si", 0.1667, 0.5, 0.1112], ["Si", 0.3333, 0.8333, 0.1112], ["Si", 0.1667, 1.0, 0.1112], ["Si", 0.3333, 0.3333, 0.1112], ["Si", 0.5, 0.6667, 0.1112], ["Si", 0.5, 0.1667, 0.1112], ["Si", 0.6667, 0.5, 0.1112], ["Si", 0.8333, 0.8333, 0.1112], ["Si", 0.6667, 1.0, 0.1112], ["Si", 0.8333, 0.3333, 0.1112], ["Si", 0.0, 0.6667, 0.1112], ["Si", 0.0, 0.1667, 0.1112], ["C", 0.1667, 0.6667, 0.1251], ["C", 0.3333, 0.0, 0.1251], ["C", 0.1667, 0.1667, 0.1251], ["C", 0.3333, 0.5, 0.1251], ["C", 0.5, 0.8333, 0.1251], ["C", 0.5, 0.3333, 0.1251], ["C", 0.6667, 0.6667, 0.1251], ["C", 0.8333, 0.0, 0.1251], ["C", 0.6667, 0.1667, 0.1251], ["C", 0.8333, 0.5, 0.1251], ["C", 0.0, 0.8333, 0.1251], ["C", 0.0, 0.3333, 0.1251], ["Si", 0.1667, 0.6667, 0.1668], ["Si", 0.3333, 0.0, 0.1668], ["Si", 0.1667, 0.1667, 0.1668], ["Si", 0.3333, 0.5, 0.1668], ["Si", 0.5, 0.8333, 0.1668], ["Si", 0.5, 0.3333, 0.1668], ["Si", 0.6667, 0.6667, 0.1668], ["Si", 0.8333, 0.0, 0.1668], ["Si", 0.6667, 0.1667, 0.1668], ["Si", 0.8333, 0.5, 0.1668], ["Si", 0.0, 0.8333, 0.1668], ["Si", 0.0, 0.3333, 0.1668], ["C", 1.0, 0.5, 0.1805], ["C", 0.1667, 0.8333, 0.1805], ["C", 0.0, 0.0, 0.1805], ["C", 0.1667, 0.3333, 0.1805], ["C", 0.3333, 0.6667, 0.1805], ["C", 0.3333, 0.1667, 0.1805], ["C", 0.5, 0.5, 0.1805], ["C", 0.6667, 0.8333, 0.1805], ["C", 0.5, 1.0, 0.1805], ["C", 0.6667, 0.3333, 0.1805], ["C", 0.8333, 0.6667, 0.1805], ["C", 0.8333, 0.1667, 0.1805], ["Si", 1.0, 0.5, 0.2224], ["Si", 0.1667, 0.8333, 0.2224], ["Si", 0.0, 0.0, 0.2224], ["Si", 0.1667, 0.3333, 0.2224], ["Si", 0.3333, 0.6667, 0.2224], ["Si", 0.3333, 0.1667, 0.2224], ["Si", 0.5, 0.5, 0.2224], ["Si", 0.6667, 0.8333, 0.2224], ["Si", 0.5, 1.0, 0.2224], ["Si", 0.6667, 0.3333, 0.2224], ["Si", 0.8333, 0.6667, 0.2224], ["Si", 0.8333, 0.1667, 0.2224], ["C", 0.1667, 0.6667, 0.2363], ["C", 0.3333, 0.0, 0.2363], ["C", 0.1667, 0.1667, 0.2363], ["C", 0.3333, 0.5, 0.2363], ["C", 0.5, 0.8333, 0.2363], ["C", 0.5, 0.3333, 0.2363], ["C", 0.6667, 0.6667, 0.2363], ["C", 0.8333, 0.0, 0.2363], ["C", 0.6667, 0.1667, 0.2363], ["C", 0.8333, 0.5, 0.2363], ["C", 0.0, 0.8333, 0.2363], ["C", 0.0, 0.3333, 0.2363], ["H", 0.1667, 0.6667, 0.2599], ["H", 0.3333, 0.0, 0.2599], ["H", 0.1667, 0.1667, 0.2599], ["H", 0.3333, 0.5, 0.2599], ["H", 0.5, 0.8333, 0.2599], ["H", 0.5, 0.3333, 0.2599], ["H", 0.6667, 0.6667, 0.2599], ["H", 0.8333, 0.0, 0.2599], ["H", 0.6667, 0.1667, 0.2599], ["H", 0.8333, 0.5, 0.2599], ["H", 0.0, 0.8333, 0.2599], ["H", 0.0, 0.3333, 0.2599], ["O", 0.1525, 0.8224, 0.641], ["Zn", 0.8226, 0.4939, 0.668], ["O", 0.3229, 0.5119, 0.9154], ["O", 0.1795, 0.5366, 0.8543], ["O", 0.8466, 0.1813, 0.7966], ["O", 0.0074, 0.9356, 0.8606], ["O", 0.3558, 0.0444, 0.7847], ["O", 0.0116, 0.4993, 0.6414], ["O", 0.98, 0.1991, 0.8571], ["O", 0.6575, 0.1046, 0.9081], ["O", 0.8396, 0.8264, 0.6887], ["O", 0.1633, 0.3483, 0.7943], ["O", 0.7095, 0.6777, 0.7478], ["Ti", 0.1529, 0.4858, 0.9384], ["Zn", 0.8467, 0.0069, 0.665], ["Zn", 0.5321, 0.1971, 0.7655], ["O", 0.3152, 0.3416, 0.694], ["O", 0.5064, 0.005, 0.6425], ["Ti", 0.8542, 0.6668, 0.7619], ["O", 0.9833, 0.3465, 0.7439], ["O", 0.1486, 0.3287, 0.9641], ["Zn", 0.6585, 0.0025, 0.9435], ["O", 0.6231, 0.6388, 0.9159], ["O", 0.6754, 0.3317, 0.6422], ["Ti", 0.8171, 0.1637, 0.7213], ["Zn", 0.3281, 0.6789, 0.8841], ["Ti", 0.0326, 0.3383, 0.6681], ["Zn", 0.3425, 0.3426, 0.9054], ["O", 0.836, 0.6738, 0.6418], ["O", 0.9607, 0.6084, 0.8532], ["O", 0.8343, 0.6765, 0.8034], ["Ti", 0.9233, 0.8644, 0.8238], ["Ti", 0.8232, 0.1732, 0.8859], ["O", 0.1578, 0.167, 0.9146], ["Ti", 0.0637, 0.109, 0.8774], ["O", 0.0108, 0.6635, 0.6877], ["O", 0.4378, 0.1029, 0.8463], ["Zn", 0.1657, 0.9897, 0.7694], ["O", 0.86, 0.0471, 0.7431], ["Ti", 0.0063, 0.8385, 0.671], ["O", 0.3276, 0.1693, 0.9642], ["Zn", 0.8344, 0.8667, 0.7315], ["O", 0.8426, 0.1526, 0.9629], ["Ti", 0.1129, 0.6305, 0.8255], ["O", 0.9979, 0.0131, 0.9642], ["O", 0.3752, 0.012, 0.9084], ["Zn", 0.3231, 0.9991, 0.6646], ["Ti", 0.0057, 0.5116, 0.7225], ["O", 0.994, 0.9775, 0.6415], ["Zn", 0.0101, 0.1571, 0.7762], ["O", 0.1806, 0.1708, 0.7522], ["Ti", 0.714, 0.0233, 0.8188], ["Zn", 0.5163, 0.8528, 0.6728], ["O", 0.0141, 0.5014, 0.9643], ["Zn", 0.685, 0.1747, 0.6621], ["O", 0.8607, 0.5044, 0.7464], ["O", 0.3265, 0.8362, 0.6862], ["O", 0.7649, 0.8854, 0.8236], ["O", 0.1598, 0.6255, 0.7436], ["Ti", 0.792, 0.497, 0.8729], ["O", 0.8931, 0.0591, 0.9057], ["O", 0.8309, 0.3482, 0.8758], ["O", 0.3371, 0.5037, 0.7519], ["Zn", 0.1666, 0.1648, 0.7087], ["Ti", 0.8367, 0.3354, 0.777], ["O", 0.0032, 0.8352, 0.7489], ["Ti", 0.6555, 0.6579, 0.6706], ["O", 0.8205, 0.6493, 0.9637], ["O", 0.5104, 0.5169, 0.9639], ["O", 0.1553, 0.3366, 0.6403], ["O", 0.8551, 0.1809, 0.6407], ["O", 0.1577, 0.5125, 0.6904], ["Ti", 0.1944, 0.5229, 0.7742], ["O", 0.0047, 0.4939, 0.7967], ["O", 0.3218, 0.6769, 0.6406], ["Zn", 0.0343, 0.4873, 0.8849], ["O", 0.6999, 0.1946, 0.7463], ["Ti", 0.4864, 0.0153, 0.879], ["O", 0.6554, 0.5066, 0.6861], ["O", 0.691, 0.3409, 0.7942], ["O", 0.5164, 0.5213, 0.6403], ["O", 0.492, 0.0007, 0.9635], ["Zn", 0.9895, 0.658, 0.9419], ["Ti", 0.0115, 0.1525, 0.94], ["Zn", 0.4509, 0.3499, 0.667], ["O", 0.1681, 0.8206, 0.8186], ["O", 0.3859, 0.8482, 0.8581], ["O", 0.5373, 0.9553, 0.8039], ["O", 0.6547, 0.3457, 0.9627], ["Ti", 0.3706, 0.951, 0.8181], ["O", 0.151, 0.9847, 0.6898], ["Ti", 0.189, 0.6786, 0.6681], ["O", 0.6286, 0.4489, 0.8526], ["Zn", 0.4707, 0.1716, 0.9393], ["O", 0.2562, 0.2673, 0.8623], ["O", 0.4739, 0.3205, 0.7476], ["Zn", 0.365, 0.5241, 0.7097], ["Zn", 0.6506, 0.4921, 0.8102], ["O", 0.2765, 0.6564, 0.8018], ["O", 0.4397, 0.3791, 0.805], ["O", 0.8698, 0.3456, 0.6909], ["Zn", 0.4271, 0.2819, 0.8431], ["O", 0.1525, 0.6377, 0.9145], ["O", 0.3228, 0.6466, 0.9641], ["Zn", 0.167, 0.3562, 0.8368], ["O", 0.6916, 0.0387, 0.6911], ["O", 0.8266, 0.5575, 0.9116], ["Ti", 0.6554, 0.5017, 0.9367], ["O", 0.0165, 0.3346, 0.9155], ["Zn", 0.322, 0.8481, 0.9375], ["Ti", 0.3505, 0.3456, 0.7679], ["O", 0.9927, 0.182, 0.6917], ["O", 0.6845, 0.0682, 0.8561], ["O", 0.4702, 0.8045, 0.9151], ["O", 0.6727, 0.8372, 0.6421], ["O", 0.3546, 0.1703, 0.6427], ["O", 0.0321, 0.0052, 0.7996], ["O", 0.5227, 0.349, 0.9136], ["Ti", 0.5013, 0.671, 0.9363], ["O", 0.159, 0.8179, 0.9626], ["O", 0.5249, 0.6881, 0.6909], ["O", 0.6425, 0.8256, 0.9634]]}, "definitions": "The barrier for holes is the channel's valence edge less the insulator's, and that for electrons is the insulator's conduction edge less the channel's. By our own rule, the glass's valence edge passes over one filled level for every 20 anions, which in oxides usually puts it 0.2 to 0.7 eV under the highest, and with nitrogen can put it further. Its conduction edge passes over up to as many empty levels that are spread over fewer than ten atoms.", "run_times": ["r²SCAN and HSE06 on the channel's crystal (8 atoms): 8 s on 16 vCPUs (Intel Xeon).", "melt, quench and vibrations of the glass with PET-MAD, 6 runs (115 atoms): 2,276 to 3,147 s each on 4 vCPUs (AMD EPYC).", "r²SCAN relaxation of the glass in the DFT code, 6 runs (115 atoms): 285 to 706 s each on 16 vCPUs (AMD EPYC, Intel Xeon).", "levels of the glass in the DFT code, once with HSE06 and twice with dielectric-dependent PBE0, 6 runs (115 atoms): 351 to 687 s each on 16 vCPUs (AMD EPYC, Intel Xeon).", "melt and quench of the insulator on the channel with PET-MAD, 10 runs (290 atoms): 1,409 to 2,387 s each on 16 vCPUs (AMD EPYC).", "r²SCAN relaxation of the stack in the DFT code, 10 runs (386 atoms): 300 to 532 s each on 16 vCPUs (AMD EPYC, Intel Xeon)."]}